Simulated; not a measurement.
{"formula": "Ba3TaNb4O15", "space_group": "P4/mbm", "property": "relaxed structure and formation energy", "method": {"name": "r²SCAN", "program": "dft", "known_error": "On oxides and halides in our tests, it missed measured formation enthalpies by 0.07 eV per atom and volumes by 1% on average. Its competing phases and elements may have used any of our builds. Put on one zero, their energies agreed within 0.13 meV per atom in nine of ten, but about one magnetic run in fifty ended in another state."}, "notes": ["A learned potential took the relaxation's first steps, and DFT finished it. No distortion of lower symmetry was looked for, except any that an order of spins or orbitals brings, so the crystal may be unstable against one.", "The values with spin–orbit coupling rest on a further run, with no atom moved. All the others leave it out.", "The hull is built from a list of measured and predicted phases of these elements, in the same method. Most of those were relaxed by a learned potential and then loosely by DFT, which in a few left the potential's cell as it was.", "In our tests the cohesive energies of 22 transition metals missed by 0.4 eV per atom on average, and a compound carries its elements' errors in proportion.", "The states at the Fermi level are averaged over about 0.1 eV.", "A label such as Ba1 counts that element's sites, in the structure's order.", "The formation energy is relative to bcc Ba, bcc Ta, bcc Nb and O₂ molecules.", "Our list of phases has no other structure of this formula, so none was compared.", "The relaxed crystal is itself among the listed phases, one from the Materials Project."], "caution": "Some of these results are doubtful; see the notes after them.", "structure": {"cell": {"a": 12.647, "c": 3.986}, "sites": [["Ba", "2a", 0, 0, 0], ["Ba", "4g", 0.1696, 0.6696, 0], ["Ta", "2c", 0, 0.5, 0.5], ["Nb", "8j", 0.0775, 0.213, 0.5], ["O", "2d", 0, 0.5, 0], ["O", "4h", 0.2809, 0.7809, 0.5], ["O", "8i", 0.0775, 0.2089, 0], ["O", "8j", 0.0073, 0.6559, 0.5], ["O", "8j", 0.0695, 0.8601, 0.5]], "relaxed_in": "r²SCAN", "before_relaxation": {"source": "a calculated one from the Materials Project", "space_group": "P4/mbm", "cell": {"a": 12.831, "c": 4.038}, "sites": [["Ba", "2a", 0, 0, 0], ["Ba", "4g", 0.1697, 0.6697, 0], ["Ta", "2c", 0, 0.5, 0.5], ["Nb", "8j", 0.0769, 0.2132, 0.5], ["O", "2d", 0, 0.5, 0], ["O", "4h", 0.281, 0.781, 0.5], ["O", "8i", 0.0768, 0.2095, 0], ["O", "8j", 0.0073, 0.6551, 0.5], ["O", "8j", 0.0697, 0.8605, 0.5]]}}, "values": {"formation_energy_eV_per_atom": -3.153, "energy_above_hull_meV_per_atom": 0, "cohesive_energy_eV_per_atom": 6.74, "band_gap_eV": 0.0, "states_at_fermi_level_per_eV_per_atom": 0.08, "unenhanced_sommerfeld_coefficient_mJ_per_K2_per_mol_of_atoms": 0.19, "density_g_per_cm3": 6.28, "volume_Å3_per_atom": 13.86, "magnetic_order": "none", "list_of_orders": [{"order": "parallel spins", "energy_meV_per_magnetic_atom": -1.5}, {"order": "no moments", "energy_meV_per_magnetic_atom": 0}], "formation_energy_with_spin_orbit_eV_per_atom": -3.153, "band_gap_with_spin_orbit_eV": 0.0, "states_at_fermi_level_with_spin_orbit_per_eV_per_atom": 0.08, "dimensions_of_bonding": 3, "is_polar": false, "nearest_neighbours_Å": {"Nb–O": 1.97, "Ta–O": 1.97, "Ba–O": 2.81}, "neighbours": {"Ba1": "12 O (8 at 2.81 and 4 at 2.82 Å) [BaO₁₂ cuboctahedron]", "Ba2": "13 O at 2.82 to 3.37 Å [2 more O at 3.48 Å]", "Ta": "6 O (4 at 1.97 and 2 at 1.99 Å) [TaO₆ octahedron, angles 85 to 95°]", "Nb": "6 O at 1.97 to 2.08 Å [NbO₆ octahedron, angles 84 to 97°]", "O1": "2 Ta at 1.99 Å (180° apart) and 2 Ba at 3.03 Å", "O2": "2 Nb at 1.99 Å (141° apart) and 2 Ba at 2.82 Å", "O3": "2 Nb at 1.99 Å (177° apart) and 2 Ba at 2.82 and 3.24 Å", "O4": "1 Ta at 1.97 Å, 1 Nb at 1.97 Å (Ta–O–Nb 144°) and 2 Ba at 2.87 Å", "O5": "2 Nb at 1.98 and 2.08 Å (177° apart) and 4 Ba (2 at 2.81 and 2 at 3.37 Å)"}, "shortest_distances_of_other_pairs_Å": {"Ba–Nb": 3.49, "Ba–Ta": 3.63, "Nb–Nb": 3.75, "Ta–Nb": 3.76, "Ba–Ba": 3.99, "Ta–Ta": 3.99}, "lowest_mixture_of_other_formulas": [{"formula": "BaNb2O6", "space_group": "P2_1/c", "share_of_atoms": 0.538, "formation_energy_eV_per_atom": -3.121, "structure_is_from": "the Materials Project"}, {"formula": "Ba9Nb10O30", "space_group": "P-1", "share_of_atoms": 0.266, "formation_energy_eV_per_atom": -3.124, "structure_is_from": "the Materials Project"}, {"formula": "BaTa2O6", "space_group": "Pbam", "share_of_atoms": 0.196, "formation_energy_eV_per_atom": -3.283, "structure_is_by_analogy": true}], "energy_above_that_mixture_meV_per_atom": 0}, "notes_on_the_results": {"notes": ["Through its 12 O, Ba1 shares faces with 6 Ba and 8 Nb, and corners with 8 Ba. Through its 13 O, Ba2 shares faces with 4 Ba, 2 Ta and 4 Nb, edges with 4 Nb, and corners with 5 Ba. Through its 6 O, Ta shares faces with 4 Ba, and corners with 2 Ta (Ta–O–Ta 180°) and 4 Nb. Through its 6 O, Nb shares faces with 4 Ba, edges with 2 Ba, and corners with 1 Ta and 5 Nb (Nb–O–Nb 141 to 177°).", "This is the lowest state found from nine collinear starts. The list's distances and energies, per Nb, are from rougher runs with fewer k-points, on the structure relaxed from parallel spins. With the two compared states relaxed and with the full k-points, the lowest of them loses its moments.", "Its Fermi level lies about 0.5 eV above a gap of about 2.4 eV, with 2 electrons between them for every 46 atoms. A functional without exact exchange, or a high symmetry, can spread out a carrier that the real crystal traps."]}, "run_times": {"relaxation_and_ground_state": ["The learned potential PET-MAD, first guess at the structure, which DFT may not use (46 atoms): 17 s on 4 vCPUs (AMD EPYC).", "r²SCAN single point, 13 runs (46 atoms): from 29 s (16 k-points, spin-polarised) to 5.6 min (144 k-points, spin-polarised) on 4 vCPUs, summing to 19 min.", "r²SCAN single point, 8 runs (spin-polarised, light settings): from 19 s (46 atoms, 32 k-points) to 51 s (92 atoms, 16 k-points) on 16 vCPUs (AMD EPYC), summing to 4.3 min.", "r²SCAN relaxation, 4 runs (46 atoms, 90 k-points, spin-polarised): from 44 s (2 steps) to 57 s (6 steps) on 16 vCPUs, summing to 3.3 min.", "r²SCAN single point with band energies (46 atoms, 80 k-points, bands at 64 k-points): 1.9 min on 4 vCPUs (Intel Xeon Platinum 8375C).", "r²SCAN single point with density of states (46 atoms, 32 k-points, 256-point k-mesh for the density of states): 84 s on 4 vCPUs (Intel Xeon 6975P-C).", "r²SCAN+SOC single point with density of states (46 atoms, 32 k-points, 256-point k-mesh for the density of states): 1.9 min on 16 vCPUs (AMD EPYC).", "Together these used 4.1 vCPU-hours."]}}